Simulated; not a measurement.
{"formula": "InSb4F13", "space_group": "I-4", "property": "lattice thermal conductivity", "of": {"temperature_K": 600}, "method": {"name": "the phonons' Boltzmann equation by relaxation times, with three-phonon and isotope scattering, and wave-like tunnelling between branches, on forces from r²SCAN", "program": "The DFT code and phono3py 4.13, with our own scripts for the force constants", "known_error": "In our tests near 300 K, some in PBEsol, crystals that were too anharmonic for this method or had imaginary modes came out at 0.3 to 4 times the measured value."}, "notes": ["The crystal is taken as perfectly ordered, and any mixing of its elements on one kind of site, as in a solid solution, would usually lower the conductivity, and greatly if their masses differ widely.", "An element's sites are numbered in the order in which the structure lists them.", "Wavevectors q are in the reciprocal axes of the conventional cell.", "The values leave out spin–orbit coupling.", "The remaining notes are on the crystal's structure and ground state.", "The gap of a halide in r²SCAN is typically 25 to 35% too narrow, by our tests."], "caution": "Some of these results are doubtful; see the notes after them.", "structure": {"cell": {"a": 9.563, "c": 6.526}, "sites": [["In", "2a", 0, 0, 0], ["Sb", "8g", 0.0228, 0.2999, 0.4968], ["F", "2c", 0, 0.5, 0.25], ["F", "8g", 0.0715, 0.8494, 0.6578], ["F", "8g", 0.082, 0.3686, 0.9022], ["F", "8g", 0.0996, 0.7658, 0.2787]], "relaxed_in": "r²SCAN", "starting_structure": "a guess, made by putting other elements into another crystal's structure, and relaxing or resizing it with learned potentials"}, "values": {"conductivity_W_per_m_K": null}, "ground_state": {"method": "r²SCAN", "program": "dft", "energy_above_hull_meV_per_atom": 44, "magnetic_order": "none"}, "notes_on_the_results": {"notes": ["The conductivity isn't settled, since the fitted force constants give imaginary phonons, among them one of 15i cm⁻¹ at Γ, with 41% of its kinetic energy on F (16% on F3 and 15% on F1), 40% on In and 19% on Sb, so the crystal may be unstable at 0 K in this method, though the error from the fit or the k-points can be as large in a soft mode.", "With the imaginary modes simply left out, phono3py gives 0.63 W/(m K) at 600 K, as a mean over directions, with principal values from 0.61 to 0.68. That is by relaxation times and tunnelling, and without four-phonon scattering. It may be far off, and counts as no value. In our test in DFT, five real crystals with modes of up to 110i cm⁻¹ came out at 0.3 to 1.9 times their measured conductivities.", "Its harmonic spectrum, by frozen waves, leaves it unsettled whether any mode is imaginary. The lowest came out at 6i cm⁻¹ at q = (1/2, 1/2, 0)."]}, "run_times": {"this_property": ["Drawing of randomly displaced supercells: 2 s on 4 vCPUs (AMD EPYC).", "r²SCAN single point, 70 runs: from 7 s (90 atoms, 2 k-points) to 26 s (90 atoms, 2×2×2 k-mesh) on 16 vCPUs (AMD EPYC), summing to 13 min.", "r²SCAN single point, 12 runs: from 16 s to 27 s (both of those: 54 atoms, 4 k-points) on 4 vCPUs (AMD EPYC), summing to 4.1 min.", "r²SCAN DFPT permittivity and Born charges with their ground state (18 atoms, 32 k-points, further k-points of its own for the field's response): 13 s on 16 vCPUs (AMD EPYC).", "phono3py, harmonic phonons, after a fit of force constants to given forces (18 atoms, 350 q-points): 2.9 min on 16 vCPUs (AMD EPYC).", "phono3py, phonon Boltzmann transport by relaxation times with three-phonon scattering, after a fit of force constants to given forces (18 atoms, 350 q-points): 4.8 min on 16 vCPUs (AMD EPYC).", "Together these used 6.0 vCPU-hours."]}}